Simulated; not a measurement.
{"formula": "ErSi2", "space_group": "P6/mmm", "property": "optical response and colour of a metal", "method": {"name": "r²SCAN", "program": "our DFT code", "known_error": "In our tests on 21 metals, its reflectance near 633 nm missed the measured one by 4 percentage points in the median, but by 19 to 28 in copper, TiN and AuAl₂, and in an earlier test by 38 in VN."}, "notes": ["The spectrum is that of independent particles, without local fields or spin–orbit coupling. The free electrons' damping isn't calculated, but taken as 0.1 eV. The transitions between bands are smeared by 0.1 eV, and their lifetimes, which would smooth peaks and dips, are left out.", "A reflectance is a flat surface's at normal incidence, and the colour is that of its mirror reflection in daylight. They and ε are means over polarisations. The film is free-standing and has that mean ε, and the sunlight is AM1.5G. The sphere is far smaller than the wavelength, and a value for a range is a mean over photon energy.", "The 4f electrons of Er are held in the core, so every transition from or to them is missing.", "The lowest plasmon is taken as the first energy at which ε₁ rises through zero with an ε₂ under 2, or under 5 if that zero is sharp. The strongest peak of energy loss can lie far higher. Over 8 eV ε₁ often grazes zero, so the plasmon can be many eV wide, and another zero could have counted. Its energy hasn't been tested against measurement.", "The remaining notes are on the crystal's structure and ground state.", "A real form can lie above another if it is made at high pressure or temperature. DFT can also misrank two forms, as r²SCAN puts rutile above anatase, and hcp Co above bcc.", "Er is calculated as trivalent, with its 4f electrons held in the core, so their moment and levels are left out. Its PAW file is pslibrary's, regenerated with an added f projector that was set by agreement with VASP."], "values": {"unscreened_plasma_energy_of_free_electrons_eV": 7.24, "least_unscreened_plasma_energy_over_polarisations_eV": 5.62, "polarisation_of_plasmon_and_onset": "across c", "lowest_plasmon_eV": 16.25, "interband_onset_eV": null, "reflectance_percent": {"450 nm": 64, "550 nm": 69, "633 nm": 71, "650 nm": 71}, "permittivity_at_633_nm": {"ε1": -20, "ε2": 26}, "interband_ε2": {"0.5 eV": 24, "0.75 eV": 24, "1 eV": 32, "1.25 eV": 37, "1.5 eV": 41, "2 eV": 24, "3 eV": 11, "5 eV": 10}, "plasmonic_quality_−ε1/ε2_at_633_nm": 0.78, "colour_CIELAB": {"L*": 87, "a*": 0, "b*": 4, "C*": 4}, "sunlight_absorbed_by_an_opaque_piece_percent": 30, "daylight_through_a_10_nm_film_percent": 19, "width_of_hyperbolic_range_eV": 0.0, "absorption_of_a_small_sphere_in_water_um2_per_um3": {"400 to 700 nm": 12, "700 to 1350 nm": 3.9}, "mean_interband_ε2_from_800_to_2500_nm": 32}, "structure": {"cell": {"a": 4.053, "c": 3.898}, "sites": [["Er", "1a", 0, 0, 0], ["Si", "2d", "1/3", "2/3", 0.5]], "relaxed_in": "r²SCAN", "starting_structure": "a calculated one from the Materials Project"}, "ground_state": {"method": "r²SCAN", "program": "our DFT code", "energy_above_hull_meV_per_atom": 110, "magnetic_order_without_4f_moments": "none"}, "notes_on_the_results": {"notes": ["The free electrons' plasma energy is 7.24 eV (7.9 across c and 5.6 along c). The plasmon is given for light polarised across c, where the crystal conducts best. With the transitions between bands, the lowest plasmon lies at 16.25 eV, where that polarisation's ε₁ rises through zero and ε₂, with the free electrons' part, is 0.12.", "Up to 8 eV, the mean ε₂ of the transitions between bands has local peaks of 41 at 1.5 eV and 13 at 4.7 eV. For light polarised across c, the ε₂ of the transitions between bands is already over 1 at 0.3 eV, the lowest energy that is looked at, so no onset is given. A clear window, in which it stays under 1 just above the plasmon, is looked for only where the plasmon lies under 5 eV.", "At 633 nm, by axis, ε is −29 + 30i across c and −2.7 + 18i along c. Depending on the polarisation, it reflects 79% across c and 55% along c, a contrast of 24 points.", "Between 0.5 and 5 eV, a small sphere of it in water absorbs with its most prominent peak at 3.76 eV, where its cross-section for each volume is 50 μm² per μm³ and ε is −3.9 + 6.7i for the polarisation that absorbs most. The sphere's plasmon needs ε₁ near −3.5 and a small ε₂.", "From 3.09 eV to 4.42 eV, ε₁ is negative for one polarisation and positive for another, and that is the widest of several such stretches. But to count as hyperbolic it has to be larger in size than ε₂ in both, and no such range is 0.05 eV wide. Within that stretch it comes nearest at 3.76 eV, where ε is −3.9 + 6.7i across c and 1.4 + 11i along c.", "The remaining notes are on the crystal's structure and ground state.", "Another structure of this formula, one from the Materials Project in space group I4_1/amd, lies 14 meV per atom below the crystal."]}, "run_times": {"this_property": ["Our DFT code, r²SCAN single point with independent-particle optics (3 atoms, 11×11×11 k-mesh, 22 empty bands): 2.6 min on 4 vCPUs (Intel Xeon)."]}}